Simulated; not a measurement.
{"material": "Im-3m Cr(111) on R-3m GeSb₂Te₄(0001)", "family": "metals on semiconductors and insulators", "design": {"substrate": "GeSb2Te4", "film": "Cr", "fit": 1}, "method": "One abrupt interface between two stoichiometric slabs in vacuum, at 0 K, with the film strained to the substrate. Indices are on the axes of each space group's standard setting. Each crystal was relaxed beforehand in r²SCAN+rVV10 in VASP. The learned potential PET-MAD ranked its faces and endings, and with D3 chose the arrangement, and but for magnetic metals and some other magnets set the film's thinning and inner displacements and each slab's far face, which DFT holds as they are. r²SCAN+rVV10 in our DFT code (PAW, 480 eV, dipole correction) relaxed up to 6 Å on each side of the interface, and the same atoms of each slab alone, for up to three pairs of endings. The values are those of the pair with the highest work of separation less the cost of its two cuts, which is the potential's less what the bare slabs gain in DFT. Band edges are those of the unstrained bulk crystals in HSE06, plus any spin–orbit shift, lined up by the atoms' potentials in each slab's middle, and followed to the interface along any field there. The spin–orbit shifts of GeSb₂Te₄ are HSE06's own, on that build. They're how far the whole zone's edges move, against the mean potential, when the coupling is turned on.", "check_against_measurements": {"summary": "The barriers were compared with published measurements on 249 pairs, whatever face was measured and with a pair's two barriers related by its measured gap, and were 0.45 eV off for electrons and 0.53 for holes (root mean square), with the largest misses on wide gaps. Their differences between two substrates under one metal beat predicting none, though for electrons only narrowly without the gaps of over 5 eV, but those between two metals on one substrate didn't: they were 0.44 eV off against 0.38, though 70% of those measured at 0.2 eV or more had the right sign. The works were compared with those of 62 pairs, mostly from liquid drops on ceramics or glass and then raised by 28% (the median by which the solid metals' calculated surface energies exceed their liquids' measured surface tensions), and were 0.76 J/m² too high on average, most of all on nitrides, SiC and diamond, and their differences were worse than predicting none (1.04 against 0.54 J/m²). The dipole is unchecked. Where two metals' barriers were calculated to differ by 0.65 eV or more, the measured difference was typically a third of that, so a ranking of metals is the calculation's, and may not hold in real contacts. The 25 electron barriers that were calculated at 0.6 eV or less, with 1.5 eV or more for holes, were 0.5 eV too low on average. About a fifth of the library was added after this comparison: most of its magnets, ordered alloys and semimetals, every crystal of over 24 atoms, and those with Pr, Nd or a noble gas. Eleven electron barriers with those metals, seven of them Cr's, were then 0.77 eV off, or 0.43 without Cr on BN, which was 2.2 eV too low. Three more were stopped unfinished.", "properties": {"electron barrier": {"bar": "missed, with an error in a change of substrate of 0.63 eV, against a bar of 0.40 and 1.31 for predicting no change", "least_change_taken_as_resolved": "0.65 eV"}, "hole barrier": {"bar": "missed, with an error in a change of substrate of 0.80 eV, against a bar of 0.40 and 1.71 for predicting no change", "least_change_taken_as_resolved": "0.8 eV"}}, "failed": {"a barrier's change between two metals on one substrate": "an error of 0.44 eV, against a bar of 0.40 and 0.38 for predicting no change", "work of separation": "an error in a change of 1.04 J/m², against a bar of 0.45 and 0.54 for predicting no change"}}, "known_limit": "Against measurements of liquid metals on crystals with a gap, this method's works of separation did worse than predicting no change. They are those of ideal, clean faces, and can be many times the measured ones, above all on diamond, SiC and nitrides. Our DFT code often warns that a k-mesh, which is shifted off Γ, lacks the crystal's symmetry. For 107 bulk crystals with that warning, the HSE06 gaps were within 0.1 eV of VASP's. Its effect on the slabs is untested.", "warnings": ["r²SCAN makes chromium's moments several times too large, and its real order is a spin-density wave, so these values needn't be real chromium's.", "GeSb₂Te₄ is a small ordered cell, which stands for a crystal whose mixed atoms are usually disordered. Its gap and band edges may differ from a random one's by a few tenths of an eV.", "Chromium's calculated lattice constant is 2.3% over the measured one, so the strains aren't real chromium's.", "Nothing tests how far the two crystals would react in time, or whether this interface could be grown. Other faces, endings or oxygen contents can give very different values."], "caution": "Some of these results are doubtful; see the notes after them.", "substrate": {"formula": "GeSb2Te4", "space_group": "R-3m", "lattice_lengths_A": [4.26, 4.26, 41.25], "face": "(0001)", "cells_in_the_ending": 1, "outer_planes_before_relaxing": "Te, Sb at 1.7 Å", "on_the_relaxed_bare_face": "each element's outermost atom lies at a depth of 0.0 Å for Te, 1.7 Å for Sb and 5.4 Å for Ge", "hse06_gap_eV": 0.12, "r2scan_rvv10_gap_without_spin_orbit_coupling_eV": 0.31, "spin_orbit_coupling_included": true, "bare_ionisation_energy_eV": 4.61, "bare_electron_affinity_eV": 4.48}, "film": {"formula": "Cr", "space_group": "Im-3m", "lattice_lengths_A": [2.951, 2.951, 2.951], "face": "(111)", "cells_in_the_ending": 1, "outer_planes_before_relaxing": "Cr, Cr at 0.9 Å, Cr at 1.7 Å, Cr at 2.6 Å", "space_group_note": "The group is that without the spins. The cell was relaxed in a magnetic order of lower symmetry.", "note": "The lattice lengths are the unstrained crystal's, and the bare levels the strained film's.", "bare_work_function_eV": 3.84}, "fit": "1 cell of Cr(111) on 1 of GeSb₂Te₄(0001), with [1-10] along [1-210], in 15.7 Å² and 28 atoms; the film is strained by +2.1% and +2.1% in the plane and −2.3% along its normal", "values": {"electron_barrier_eV": -0.02, "hole_barrier_eV": 0.15, "work_of_separation_J_per_m2": 1.95, "shortest_distance_across_A": 2.71, "interface_dipole_eV": -0.62}, "standard_errors": {}, "definitions": {"electron_barrier_eV": "The substrate's conduction edge less the Fermi level.", "hole_barrier_eV": "The Fermi level less the substrate's valence edge.", "work_of_separation_J_per_m2": "The energy to part the interface into two relaxed slabs, with the film still strained.", "shortest_distance_across_A": "The shortest distance between an atom of the substrate and one of the film.", "interface_dipole_eV": "How far joining raises the film's levels against the substrate's, from where a common vacuum level puts them."}, "search": ["the learned potential PET-MAD, with D3's dispersion, relaxed 32 placings, and has a work of separation of 3.15 J/m² for this one", "GeSb₂Te₄ ends, before relaxing and in one cell of its face, in Te, Sb at 1.7 Å", "Cr ends, before relaxing and in one cell of its face, in Cr, Cr at 0.9 Å, Cr at 1.7 Å, Cr at 2.6 Å", "the potential has no spin, and was given V in place of Cr", "in the search, magnetic Cr kept its bulk's structure throughout"], "other_endings": [], "bonding": "shortest distance across 2.71 Å (Cr–Te, the film's atom first); contacts within 1.17 times their covalent radii and 0.7 Å of both atoms' shortest: Cr–Te 44.5 per nm² at 2.71–3.18 Å, Cr–Sb 6.4 per nm² at 3.16 Å", "magnetism": ["bulk Cr is antiferromagnetic, with 2.7 µB on Cr, which came lowest from 3 collinear starts in VASP's r²SCAN before it was relaxed, by 293 meV for each magnetic atom; longer and non-collinear orders weren't tried, and the real crystal's may differ", "in our DFT code's spheres, which differ from VASP's, its magnetic atoms nearest the interface have 2.9 µB on Cr, against 3.0 to 3.3 µB on Cr at the bare face; inside the slab they have 2.6 µB on Cr", "Cr's cells are counted as magnetic ones, and its slab's moments needn't cancel", "with spins started as in the bulk, the joined cell has −1.4 µB, and its parts −0.7"], "moments_of_the_structures_atoms_bohr_magnetons": [-0.0, -0.0, -0.0, -0.0, -0.0, -0.01, 0.0, -0.05, -0.03, -0.03, -0.09, -0.05, -0.28, -0.03, -3.32, 3.06, -2.65, 2.63, -2.53, 2.55, -2.56, 2.57, -2.56, 2.55, -2.63, 2.57, -2.88, 2.94], "structure": {"cell_A": [[4.26, 0.0, 0.0], [-2.13, 3.689, 0.0], [0.0, 0.0, 50.4]], "symbols": "Te Sb Te Ge Te Sb Te Te Sb Te Ge Te Sb Te Cr Cr Cr Cr Cr Cr Cr Cr Cr Cr Cr Cr Cr Cr", "substrate_atoms": 14, "positions_from_the_learned_potential_A": [[0.0, 2.46, 6.95], [2.14, 1.23, 8.65], [0.0, 0.0, 10.66], [-0.0, 2.46, 12.32], [2.13, 1.23, 14.01], [2.13, 3.69, 16.01], [-0.0, 2.46, 17.71], [2.13, 1.23, 20.67], [0.0, 0.0, 22.37], [0.0, 2.46, 24.38], [2.13, 1.23, 26.07], [2.12, 3.69, 27.74], [-0.01, 2.47, 29.62], [2.11, 1.25, 31.64], [4.24, 0.03, 43.45], [-0.02, 2.49, 42.62], [2.11, 1.26, 41.78], [4.24, 0.03, 40.95], [-0.02, 2.49, 40.12], [2.11, 1.26, 39.29], [4.24, 0.03, 38.46], [-0.02, 2.49, 37.62], [2.11, 1.26, 36.79], [4.24, 0.03, 35.96], [-0.02, 2.49, 35.13], [2.11, 1.26, 34.29], [4.24, 0.03, 33.46], [-0.02, 2.49, 32.63]], "relaxed_positions_A": [[0.0, 2.46, 6.95], [2.14, 1.23, 8.65], [0.0, 0.0, 10.66], [0.0, 2.46, 12.32], [2.13, 1.23, 14.01], [2.13, 3.69, 16.01], [0.0, 2.46, 17.71], [2.13, 1.23, 20.67], [0.0, 0.0, 22.37], [0.0, 2.46, 24.38], [2.13, 1.23, 26.07], [2.13, 3.69, 27.68], [-0.02, 2.48, 29.61], [2.12, 1.25, 31.62], [4.25, 0.02, 43.67], [-0.01, 2.48, 42.84], [2.12, 1.25, 42.01], [4.25, 0.02, 41.17], [-0.01, 2.48, 40.34], [2.12, 1.25, 39.51], [4.25, 0.02, 38.68], [-0.01, 2.48, 37.82], [2.12, 1.25, 36.97], [4.25, 0.02, 36.14], [-0.01, 2.48, 35.3], [2.12, 1.25, 34.46], [4.25, 0.02, 33.64], [-0.0, 2.48, 32.77]], "largest_force_eV_per_A": 0.033}, "notes_on_the_results": {"warnings": ["Spin–orbit coupling may close or invert GeSb₂Te₄'s gap, so its edges may be out by a few tenths of an eV.", "A negative barrier's size isn't reliable, since the edges were corrected after the charge had settled, and the k-mesh misses the band's extremum. It means that there is little or no barrier, and that the other is about the gap.", "The comparison with measurements had no search of the whole zone, and took every spin–orbit shift from r²SCAN, so it doesn't test how the edges of GeSb₂Te₄ are found here."]}, "run_times": ["structure search with the learned potential PET-MAD and D3 (28 atoms): 95 s on 16 vCPUs (AMD EPYC).", "r²SCAN+rVV10 potentials and edges of a bulk crystal in our DFT code (7 atoms): 18 s on 16 vCPUs (Intel Xeon).", "HSE06 band edges of a bulk crystal in our DFT code (7 atoms): 31 s on 16 vCPUs (AMD EPYC).", "r²SCAN+rVV10 relaxation of a slab in our DFT code, 3 runs (14 to 28 atoms): 45 to 197 s each on 16 vCPUs (AMD EPYC, Intel Xeon).", "r²SCAN+rVV10 single point of a slab in our DFT code, 3 runs (14 to 28 atoms): 35 to 181 s each on 16 vCPUs (AMD EPYC, Intel Xeon).", "HSE06 band edges of GeSb₂Te₄, at listed points and over the zone, in our DFT code (7 atoms): 35 s on 16 vCPUs (Intel Xeon).", "HSE06 band edges of GeSb₂Te₄ over the zone, without and with spin–orbit coupling, each started from r²SCAN, in our DFT code (7 atoms): 131 s on 16 vCPUs (Intel Xeon)."]}